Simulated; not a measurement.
{"what": "The least recoil energy that knocks Cu off a surface, as in sputtering and in the ion step of plasma atomic layer etching", "surface": "bare Cu(111), then modified (added H: 12 in the cell, or 18.2 per nm²)", "kick": "It's given to the Cu atom, along the outward normal.", "series": "Other records change the material, its ending, the modifier, its coverage, the kicked atoms or the angle.", "method": "Born–Oppenheimer molecular dynamics in plane-wave PAW DFT, with r²SCAN in VASP, a cutoff of 400 eV and no dipole correction. It has a shifted 2×2 mesh, Gaussian smearing of 0.2 eV, whose free energy it follows, and the PAW files Cu and H.", "search": "The kicked atoms are given one common velocity, and the rest start still, at 0 K. Velocity Verlet moves them on VASP's forces, with no thermostat and a time step that keeps each move under about 0.1 Å. As bonds stretch, the electrons are solved again from spin-polarised starts, and a lower state is taken. A trial near the threshold then goes back to about where that state became the lower. The energy that it still gains is added to the outward motion of the kicked atoms and their ligands. A trial ends once the leading atom has turned back, or has come clear, with whatever it carries, by 2.5 Å more than the covalent radii's sum and at least 4 Å, or by 0.8 Å less once it's over the whole slab and pulled by under 0.2 eV/Å. One that does neither in 1.6 ps or 700 steps, or that nears the slab's next image, counts as not leaving. One that is clear counts as leaving if it has energy to spare. That is its kinetic energy along the normal, less the binding that remains and the numerical drift of the total energy, of which a hot molecule, or one with atoms that weren't kicked, is charged only its rise's share. The binding comes from the slab and the fragment calculated apart, each neutral and as it stands. Kicks are tried until one that takes it off and one that doesn't lie within 6%. That assumes that a stronger kick never does less, which can fail where the atom runs into others or can take them with it. Where that seemed likely, a weaker kick was tried too.", "limits": "This is one site and one direction, and counts only the first flight. What leaves is taken to be neutral, and the electrons stay in their lowest state that was found. Their total spin is free to change, which a real flight may be too quick for, and would then cost more. There are no vibrations, which would spread the threshold, and no spin–orbit coupling, which would lower it for a heavy open-shell atom. It isn't the ion energy at which sputtering begins, since an ion passes on only part of its energy, and that has to be turned outwards.", "check_against_measurements": "Three thresholds in r²SCAN were checked against electron-beam damage. A threshold's largest part is the energy to free an atom, which was checked by 24 elements' cohesive energies, without zero-point or spin–orbit terms. In r²SCAN those are a mean of 0.36 eV (6%) off, and the differences between elements 0.51 eV (25%), of which 94% have the right sign. The three thresholds meet the marks that were set beforehand, but those differences miss theirs, of 20%, so a comparison between elemental solids is rough. Cu's own cohesive energy is 3.86 eV, 10.7% over the measured one (Kittel, 2005). Its bonds to other elements weren't checked.", "slab": "Cu₆₀H₁₂, over 66 Å². The slab was cut from the bulk crystal, with 5 atomic layers. The lowest 2 are held at the bulk's places. The modified layer is the lowest, in r²SCAN+rVV10 in our DFT code, of those that learned potentials proposed after 25,239 trial structures. A plasma leaves a layer that is less ordered, and often thicker. Its lattice is r²SCAN+rVV10's, from our DFT code. Its free atoms were relaxed in r²SCAN in VASP, to a largest force of 0.01 eV/Å.", "threshold_in_r²SCAN": {"eV": 5.6, "between_eV": [5.391, 5.688], "found": "where the spare energy vanishes, by interpolation", "the_Cu_leaves_just_above_it_as": "Cu", "ratio_to_the_frozen_removal_energy": 1.05}, "the_kicked_atoms": {"about": "In r²SCAN, before the kick. Bonds are judged by distance, up to 1.25 times the covalent radii's sum, but none is counted between a compound's cations, and only one for an H on a non-metal. Bader's charges scatter by about 0.1 e between like atoms.", "kicked_mass_Da": 63.5, "depth_of_the_Cu_under_the_highest_atom_Å": 0.85, "bonds_to_the_rest_Å": {"Cu–Cu": [2.52, 2.52, 2.52, 2.52, 2.52, 2.52, 2.59, 2.59, 2.6], "Cu–H": [1.68, 1.69, 1.69]}, "in_the_way": "Going straight, a kicked Cu would pass 1.45 Å from H 71. They're 1.68 Å apart at rest, and their covalent radii sum to 1.63. So it probably has to squeeze past, and the threshold may not be a measure of its bonds alone.", "Bader_charges_e": {"the_kicked_Cu": 0.25, "mean_of_the_atoms_that_hold_it": {"Cu": 0.16, "H": -0.23}}}, "frozen_removal_energy": {"about": "The energy to take the kicked atoms far away with every atom frozen, theirs and the slab's, as single points on the r²SCAN structure. The slab and the free atoms are each neutral, and each the lowest that a few starting spins led to. The other methods start from r²SCAN's electronic states, and only rVV10 has long-range dispersion. Nothing relaxes, so it's more than a desorption energy.", "eV": {"r²SCAN": 5.32, "r²SCAN+rVV10": 5.58, "PBEsol": 5.56, "RPBE": 4.03}, "the_methods": "agree that it costs energy", "spread_eV": 1.56, "spread_%_of_r²SCAN's": 29.3, "moments_in_r²SCAN_μB": {"free Cu": 1, "the slab that is left": 0.01}}, "trials_in_r²SCAN": [{"kick_eV": 5.391, "outcome": "Cu comes clear, but would fall back", "after_fs": 247, "steps_calculated": 147, "highest_rise_Å": 4.0, "kinetic_energy_along_the_normal_eV": 0.02, "binding_that_remains_eV": 0.15, "spare_eV": -0.22, "gained_by_changes_of_spin_state_eV": 0.04, "drift_of_the_total_energy_%_of_the_kick": 1.7}, {"kick_eV": 5.688, "outcome": "Cu leaves", "after_fs": 177, "steps_calculated": 81, "highest_rise_Å": 4.1, "kinetic_energy_along_the_normal_eV": 0.34, "binding_that_remains_eV": 0.14, "spare_eV": 0.1, "gained_by_changes_of_spin_state_eV": 0.01, "drift_of_the_total_energy_%_of_the_kick": 1.7}, {"kick_eV": 6.001, "outcome": "Cu leaves", "after_fs": 150, "steps_calculated": 69, "highest_rise_Å": 4.04, "kinetic_energy_along_the_normal_eV": 0.69, "binding_that_remains_eV": 0.17, "spare_eV": 0.42, "gained_by_changes_of_spin_state_eV": 0.01, "drift_of_the_total_energy_%_of_the_kick": 1.6}, {"kick_eV": 7.747, "outcome": "Cu leaves", "after_fs": 113, "steps_calculated": 60, "highest_rise_Å": 4.13, "kinetic_energy_along_the_normal_eV": 2.3, "binding_that_remains_eV": 0.13, "spare_eV": 2.1, "gained_by_changes_of_spin_state_eV": 0.04, "drift_of_the_total_energy_%_of_the_kick": 0.8}], "the_slowest_flight_that_left": {"about": "In r²SCAN, after the kick of 5.688 eV. The rise, the kinetic energy and the pull are along the normal, for the centre of mass of the kicked atoms with any ligands that hung on them, less any that have broken away. Their moment is that within the PAW spheres, which hold only part of it.", "columns": ["fs", "rise_Å", "kinetic_energy_eV", "the_cell's_potential_energy_eV", "pull_back_eV_per_Å", "moment_μB"], "rows": [[13.95, 0.57, 5.31, 0.3, 0.72, 0.0], [24.95, 1.01, 4.97, 0.72, 1.04, 0.0], [38.15, 1.5, 4.31, 1.42, 1.79, 0.0], [53.55, 2.03, 3.31, 2.36, 1.94, 0.0], [71.15, 2.53, 2.13, 3.48, 2.41, 0.0], [93.15, 3.01, 1.13, 4.48, 1.61, 0.0], [126.15, 3.52, 0.58, 5.05, 0.72, 0.23], [167.95, 4.01, 0.36, 5.23, 0.24, 0.3]], "hardest_pull_eV_per_Å": 2.51, "at_a_rise_of_Å": 2.42, "as_Cu_comes_clear": {"angle_from_the_normal_deg": 0, "kinetic_energy_of_its_sideways_motion_eV": 0.0, "kinetic_energy_of_the_slab_eV": 0.18, "largest_move_of_an_atom_of_the_slab_Å": 0.2}}, "least_energy_of_a_particle_that_could_give_the_kick": {"about": "By the kinematics of one elastic head-on collision, from the r²SCAN threshold. They hold only for one direct hit from behind the atom, as by an electron that has crossed a thin foil, and aren't thresholds for a plasma's ions.", "an_ion_eV": {"He": 25.1, "Ne": 7.65, "Ar": 5.9, "Kr": 5.7, "Xe": 6.37}, "an_electron_keV": 142.0}, "tests_of_the_method": {"The frozen removal energy in r²SCAN on a shifted 4×4 mesh": {"eV": 5.26, "difference_eV": -0.06, "difference_%": -1.1}}, "structure": {"about": "In Å, with atoms counted from 0.", "cell": [[8.721, 0.0, 0.0], [-4.36, 7.553, 0.0], [0.0, 0.0, 23.1]], "symbols": ["Cu", "Cu", "Cu", "Cu", "Cu", "Cu", "Cu", "Cu", "Cu", "Cu", "Cu", "Cu", "Cu", "Cu", "Cu", "Cu", "Cu", "Cu", "Cu", "Cu", "Cu", "Cu", "Cu", "Cu", "Cu", "Cu", "Cu", "Cu", "Cu", "Cu", "Cu", "Cu", "Cu", "Cu", "Cu", "Cu", "Cu", "Cu", "Cu", "Cu", "Cu", "Cu", "Cu", "Cu", "Cu", "Cu", "Cu", "Cu", "Cu", "Cu", "Cu", "Cu", "Cu", "Cu", "Cu", "Cu", "Cu", "Cu", "Cu", "Cu", "H", "H", "H", "H", "H", "H", "H", "H", "H", "H", "H", "H"], "positions": [[-1.454, 2.518, 2.0], [-1.454, 5.035, 2.0], [-3.634, 6.294, 2.0], [0.727, 1.259, 2.0], [0.727, 3.776, 2.0], [2.907, 0.0, 2.0], [2.907, 2.518, 2.0], [2.907, 5.035, 2.0], [0.727, 6.294, 2.0], [5.087, 1.259, 2.0], [5.087, 3.776, 2.0], [7.267, 0.0, 2.0], [-0.727, 1.259, 4.056], [-0.727, 3.776, 4.056], [-2.907, 5.035, 4.056], [1.454, 0.0, 4.056], [1.454, 2.518, 4.056], [-0.727, 6.294, 4.056], [3.634, 1.259, 4.056], [3.634, 3.776, 4.056], [1.454, 5.035, 4.056], [5.814, 0.0, 4.056], [5.814, 2.518, 4.056], [3.634, 6.294, 4.056], [-0.005, -0.008, 6.134], [-0.005, 2.509, 6.134], [-2.185, 3.768, 6.134], [-2.185, 6.285, 6.134], [2.175, 1.25, 6.133], [-0.005, 5.027, 6.134], [4.356, -0.008, 6.133], [4.356, 2.509, 6.134], [2.175, 3.768, 6.134], [2.175, 6.285, 6.133], [6.536, 1.25, 6.133], [4.356, 5.027, 6.134], [-3.638, 6.285, 8.194], [0.722, 1.25, 8.194], [-1.458, 2.509, 8.194], [-1.458, 5.027, 8.194], [2.902, -0.008, 8.194], [0.722, 3.768, 8.194], [0.722, 6.285, 8.194], [5.082, 1.25, 8.194], [2.902, 2.509, 8.194], [2.902, 5.027, 8.194], [7.263, -0.008, 8.194], [5.082, 3.768, 8.194], [-2.91, 5.031, 10.343], [1.451, -0.004, 10.343], [-0.729, 1.255, 10.343], [-0.729, 3.772, 10.343], [-0.73, 6.29, 10.343], [1.451, 2.514, 10.343], [1.451, 5.031, 10.343], [5.811, -0.004, 10.343], [3.631, 1.255, 10.343], [3.631, 3.772, 10.343], [3.631, 6.29, 10.343], [5.811, 2.514, 10.343], [2.175, 8.804, 11.195], [-4.365, 5.028, 11.195], [6.536, -1.266, 11.195], [-2.185, 3.769, 11.195], [4.355, -0.008, 11.195], [-0.005, 5.028, 11.195], [2.175, 3.769, 11.195], [4.356, 2.51, 11.195], [8.716, -0.007, 11.195], [-0.005, 2.51, 11.195], [2.175, 1.251, 11.195], [2.175, -1.266, 11.195]], "held_atoms": [0, 1, 2, 3, 4, 5, 6, 7, 8, 9, 10, 11, 12, 13, 14, 15, 16, 17, 18, 19, 20, 21, 22, 23], "kicked_atoms": [48], "direction_of_the_kick": [0, 0, 1], "moves_of_over_0.2_Å_by_the_end_of_the_trial_at_5.688_eV": {"Cu 48": [0.0, -0.01, 4.1]}}, "run_times": ["r²SCAN relaxation in VASP (72 atoms): 1,408 s on 32 vCPUs (AMD EPYC).", "single point in VASP (r²SCAN), 8 runs (71 to 72 atoms): 236 to 1,202 s each on 32 vCPUs (AMD EPYC, Intel Xeon).", "single points of a free atom or molecule in VASP, in several spin states (r²SCAN) (1 atoms): 79 s on 16 vCPUs (AMD EPYC).", "a leg of a r²SCAN trajectory in VASP, 10 runs (72 atoms): 2,892 to 7,088 s each on 32 vCPUs (AMD EPYC, Intel Xeon).", "single points in VASP (r²SCAN, r²SCAN+rVV10, PBEsol, RPBE), 2 runs (71 to 72 atoms): 441 to 537 s each on 32 vCPUs (AMD EPYC, Intel Xeon).", "single points of a free atom or molecule in VASP, in several spin states (r²SCAN, r²SCAN+rVV10, PBEsol, RPBE) (1 atoms): 105 s on 16 vCPUs (AMD EPYC).", "r²SCAN single point in VASP, with Bader's charges by critic2 (72 atoms): 452 s on 32 vCPUs (Intel Xeon)."]}